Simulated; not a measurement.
{"material": "amorphous Mg₀.₉Ta₀.₁O₀.₇N₀.₃ on InGaAs₂", "family": "amorphous insulators on silicon, germanium and other cubic channels", "design": {"channel": "InGaAs2", "host": "Mg", "guest": "Ta", "share": 0.1, "nitrogen": 0.3}, "what": "one periodic stack of amorphous Mg₀.₉Ta₀.₁O₀.₇N₀.₃ and InGaAs₂(001), with two interfaces", "formula": "Ga24In24Mg82Ta9As40N31O70", "method": "A stack is periodic, with two abrupt interfaces on InGaAs₂(001), and has no native oxide, interlayer, hydrogen or fixed charge. Both of the channel's faces end in Ga and In. The insulator has just enough extra anions to take the electrons of the faces' cut bonds. The channel is an unstrained, ordered cell of eight atoms, and not a random alloy. The insulator was melted and quenched between the faces by the learned potential PET-MAD, with every mass set to 25 u, under restraints that keep the channel whole, its back bonds free of anions, the anions apart and the film unpolarised. Then r²SCAN relaxed it for up to about eight steps at one k-point, with the channel's inner planes held, and lined up the two sides by the potentials at their atoms. The insulator's edges are medians over 6 cells of the glass alone, which PET-MAD quenched and r²SCAN relaxed. They are from PBE0 with 1/ε∞ of exact exchange, in one snapshot of PET-MAD's zero-point and 300 K vibrations. The channel's edges are HSE06's at r²SCAN's lattice, with the valence edge raised as spin–orbit coupling raises r²SCAN's. The code is our DFT code, but for the channel's lattice and spin–orbit shift and the glass's ε∞, which are VASP's.", "check_against_measurements": {"summary": "This method failed its check, against internal photoemission from one group on 12 channels and photoemission from seven groups on silicon. Between channels, a change in the insulator's conduction edge over the channel's valence edge was 0.68 eV off (root mean square), where 0.5 was allowed and predicting no change gives 0.70. A change of insulator was 0.69 eV off for electrons, against 0.64, and 0.87 for holes, against 0.92. Without silica, both were about twice as far off as predicting no change. Against internal photoemission, the conduction edges of insulators other than silica lay 0.5 eV too low on silicon, on average, and 0.5 eV too high on germanium. Barriers for holes were 0.7 eV too high on average, and Al₂O₃'s and HfO₂'s on silicon 0.9 to 2.3 eV too high. Nine of the alloy channels weren't compared, SiGe among them. The channel's gap, which the barrier for electrons subtracts, is unchecked, as are the density, the permittivity and the bonds.", "properties": {}}, "caveats": ["The potential feels no long-range field, and it sets where the ions near the interface end up, and so the interface's dipole. Melting eight pairs again in r²SCAN moved their mean barriers by up to 0.7 eV, and the standard errors leave that out.", "A stack has a gap if r²SCAN gives it over 0.3 eV at its one k-point. The others are averaged in, and the mean is unsound if they are the majority.", "By our own rule, a cell is partly crystallised if its cations' strongest Bragg peak is over half a perfect crystal's. Glassy ones have 0.15 to 0.4 of it, and some lie between.", "The hybrid's gaps of these glasses can miss those of real films by about 2 eV either way. Silica's is 9.9 eV against a measured 8.9 (Afanas'ev and Stesmans, 2000)."], "this_stack": {"electron_barrier_ev": 1.941, "hole_barrier_ev": 1.676, "r2scan_gap_at_one_k_point_ev": 0.883}, "mean_of_all_stacks": {"electron_barrier_ev": 1.885, "hole_barrier_ev": 1.733, "percent_with_a_gap": 90.0}, "partly_crystallised": false, "strongest_bragg_peak_of_the_cations": 0.237, "mean_atom_of_the_channel_faces": {"bonds_to_insulator_anions": 1.875, "bonds_to_insulator_cations": 0.625, "bonds_along_the_face": 0.0, "share_with_under_four_bonds": 0.125}, "largest_force_left_ev_angstrom": 0.039, "quench_ps": 13.8, "structure_from_learned_potential": {"lattice_angstrom": [[11.782, 0.0, 0.0], [0.0, 11.782, 0.0], [0.0, 0.0, 34.279]], "sites_fractional": [["Ga", 0.963, 0.0021, 0.4389], ["In", 0.296, 0.3059, 0.4262], ["Ga", 0.9902, 0.6143, 0.4336], ["In", 0.2654, 0.751, 0.4194], ["Ga", 0.5516, 0.0447, 0.4254], ["In", 0.7429, 0.2342, 0.4357], ["Ga", 0.5165, 0.4571, 0.4352], ["In", 0.7328, 0.7677, 0.4409], ["As", 0.1088, 0.3788, 0.3922], ["As", 0.3905, 0.1322, 0.3899], ["As", 0.1135, 0.8929, 0.3921], ["As", 0.4085, 0.6166, 0.3881], ["As", 0.6246, 0.3588, 0.3853], ["As", 0.8841, 0.1274, 0.3879], ["As", 0.6098, 0.8758, 0.3888], ["As", 0.8623, 0.6616, 0.3841], ["Ga", 0.005, 0.25, 0.3456], ["In", 0.2519, 0.0047, 0.3455], ["Ga", 0.0055, 0.7635, 0.3443], ["In", 0.252, 0.5049, 0.3465], ["Ga", 0.5022, 0.2492, 0.3424], ["In", 0.7517, 0.999, 0.3448], ["Ga", 0.4988, 0.7493, 0.3432], ["In", 0.7513, 0.4997, 0.3449], ["As", 0.1151, 0.125, 0.3007], ["As", 0.385, 0.375, 0.3007], ["As", 0.1151, 0.625, 0.3007], ["As", 0.385, 0.875, 0.3007], ["As", 0.6151, 0.125, 0.3007], ["As", 0.885, 0.375, 0.3007], ["As", 0.6151, 0.625, 0.3007], ["As", 0.885, 0.875, 0.3007], ["Ga", 0.0, 0.0, 0.2578], ["In", 0.25, 0.25, 0.2578], ["Ga", 0.0, 0.5, 0.2578], ["In", 0.25, 0.75, 0.2578], ["Ga", 0.5, 0.0, 0.2578], ["In", 0.75, 0.25, 0.2578], ["Ga", 0.5, 0.5, 0.2578], ["In", 0.75, 0.75, 0.2578], ["As", 0.1151, 0.375, 0.2148], ["As", 0.385, 0.125, 0.2148], ["As", 0.1151, 0.875, 0.2148], ["As", 0.385, 0.625, 0.2148], ["As", 0.6151, 0.375, 0.2148], ["As", 0.885, 0.125, 0.2148], ["As", 0.6151, 0.875, 0.2148], ["As", 0.885, 0.625, 0.2148], ["Ga", 0.0, 0.25, 0.1719], ["In", 0.25, 0.0, 0.1719], ["Ga", 0.0, 0.75, 0.1719], ["In", 0.25, 0.5, 0.1719], ["Ga", 0.5, 0.25, 0.1719], ["In", 0.75, 0.0, 0.1719], ["Ga", 0.5, 0.75, 0.1719], ["In", 0.75, 0.5, 0.1719], ["As", 0.1151, 0.125, 0.1289], ["As", 0.385, 0.375, 0.1289], ["As", 0.1151, 0.625, 0.1289], ["As", 0.385, 0.875, 0.1289], ["As", 0.6151, 0.125, 0.1289], ["As", 0.885, 0.375, 0.1289], ["As", 0.6151, 0.625, 0.1289], ["As", 0.885, 0.875, 0.1289], ["Ga", 0.0013, 0.0001, 0.0905], ["In", 0.2558, 0.2478, 0.0851], ["Ga", 0.0008, 0.4984, 0.0904], ["In", 0.2552, 0.7494, 0.0843], ["Ga", 0.501, 0.9998, 0.0844], ["In", 0.7496, 0.2494, 0.0849], ["Ga", 0.5052, 0.4945, 0.0827], ["In", 0.7415, 0.7577, 0.0872], ["As", 0.1125, 0.3825, 0.0464], ["As", 0.3894, 0.1232, 0.0396], ["As", 0.1242, 0.8979, 0.0462], ["As", 0.3825, 0.6194, 0.0362], ["As", 0.6321, 0.3774, 0.0368], ["As", 0.8867, 0.1101, 0.0468], ["As", 0.6216, 0.8776, 0.037], ["As", 0.8874, 0.6281, 0.0518], ["Ga", 0.0043, 0.2403, 0.0093], ["In", 0.2298, 0.0304, 0.994], ["Ga", 0.002, 0.7628, 0.0155], ["In", 0.1985, 0.5341, 0.9986], ["Ga", 0.5097, 0.244, 0.9965], ["In", 0.8028, 0.9588, 0.9974], ["Ga", 0.5309, 0.7224, 0.998], ["In", 0.7786, 0.5188, 0.9985], ["Mg", 0.2583, 0.2872, 0.9555], ["O", 0.0231, 0.0288, 0.8953], ["O", 0.6353, 0.3913, 0.9094], ["Ta", 0.3525, 0.5947, 0.7421], ["O", 0.573, 0.1063, 0.597], ["Mg", 0.8666, 0.5032, 0.6963], ["Mg", 0.8067, 0.8073, 0.6988], ["O", 0.4597, 0.9685, 0.7106], ["N", 0.7185, 0.7122, 0.8047], ["O", 0.1353, 0.3157, 0.6944], ["Mg", 0.5715, 0.1012, 0.522], ["O", 0.8163, 0.0823, 0.6343], ["O", 0.3054, 0.3573, 0.5648], ["N", 0.0133, 0.741, 0.8927], ["O", 0.2156, 0.028, 0.5226], ["Mg", 0.6396, 0.6354, 0.6988], ["O", 0.3607, 0.6228, 0.5991], ["N", 0.2235, 0.9194, 0.6765], ["Mg", 0.2371, 0.5071, 0.586], ["N", 0.7184, 0.7358, 0.5011], ["O", 0.8022, 0.6482, 0.7168], ["Mg", 0.7828, 0.5453, 0.8272], ["O", 0.3618, 0.4404, 0.7118], ["Mg", 0.3913, 0.5421, 0.6498], ["Mg", 0.5528, 0.6768, 0.7817], ["N", 0.7557, 0.8706, 0.8784], ["Mg", 0.454, 0.9197, 0.7644], ["O", 0.2625, 0.9303, 0.8521], ["Mg", 0.2222, 0.7862, 0.9502], ["Mg", 0.5717, 0.7682, 0.6322], ["O", 0.8944, 0.0074, 0.8101], ["O", 0.0369, 0.5215, 0.6795], ["O", 0.1814, 0.1566, 0.8395], ["Mg", 0.6119, 0.2029, 0.6404], ["Mg", 0.5252, 0.4346, 0.7824], ["O", 0.1794, 0.4377, 0.9475], ["O", 0.0303, 0.2739, 0.8979], ["Mg", 0.4678, 0.1375, 0.7169], ["N", 0.8891, 0.5374, 0.9467], ["Mg", 0.0933, 0.7777, 0.5702], ["Mg", 0.1964, 0.0642, 0.5798], ["Mg", 0.704, 0.313, 0.8576], ["N", 0.3999, 0.7559, 0.7575], ["N", 0.8259, 0.2278, 0.5562], ["Mg", 0.4326, 0.9479, 0.8481], ["Mg", 0.9016, 0.9219, 0.9126], ["Mg", 0.8973, 0.7367, 0.5094], ["Mg", 0.9329, 0.122, 0.8528], ["Mg", 0.6774, 0.3307, 0.5497], ["Mg", 0.6254, 0.9622, 0.6948], ["N", 0.1133, 0.7277, 0.6307], ["Mg", 0.8722, 0.0336, 0.6853], ["O", 0.641, 0.6218, 0.9775], ["Mg", 0.1757, 0.0689, 0.7068], ["Mg", 0.9772, 0.1203, 0.6155], ["O", 0.0434, 0.8213, 0.5166], ["Mg", 0.1438, 0.7072, 0.4937], ["Mg", 0.3349, 0.6654, 0.5394], ["Ta", 0.5423, 0.1642, 0.8], ["Mg", 0.3027, 0.7725, 0.6186], ["Mg", 0.006, 0.3959, 0.9364], ["Mg", 0.9834, 0.6011, 0.616], ["O", 0.7113, 0.9927, 0.5393], ["N", 0.4868, 0.7751, 0.8459], ["Mg", 0.9857, 0.3691, 0.8522], ["O", 0.3003, 0.2049, 0.9084], ["O", 0.5151, 0.7874, 0.9466], ["N", 0.7003, 0.3988, 0.6935], ["Mg", 0.4189, 0.3937, 0.5208], ["O", 0.1781, 0.6092, 0.5392], ["Mg", 0.8679, 0.279, 0.7714], ["Mg", 0.5202, 0.5953, 0.5836], ["O", 0.1259, 0.176, 0.978], ["N", 0.3958, 0.396, 0.4626], ["O", 0.6386, 0.5163, 0.4609], ["O", 0.178, 0.6946, 0.8253], ["N", 0.0663, 0.954, 0.5971], ["Mg", 0.6886, 0.7344, 0.9359], ["O", 0.8613, 0.8903, 0.456], ["O", 0.2715, 0.701, 0.9057], ["Mg", 0.4304, 0.2408, 0.5882], ["O", 0.5394, 0.2328, 0.8495], ["Mg", 0.3533, 0.0188, 0.6568], ["Mg", 0.8537, 0.6812, 0.7683], ["Mg", 0.0278, 0.5289, 0.5362], ["N", 0.384, 0.5425, 0.7953], ["Mg", 0.7704, 0.6251, 0.5733], ["O", 0.6869, 0.3261, 0.6084], ["O", 0.7699, 0.9541, 0.7266], ["Ta", 0.9334, 0.2274, 0.5152], ["O", 0.9327, 0.6602, 0.564], ["Mg", 0.0495, 0.986, 0.5284], ["Mg", 0.7825, 0.005, 0.4894], ["Mg", 0.8714, 0.8478, 0.8254], ["O", 0.9413, 0.6013, 0.8094], ["O", 0.8384, 0.0507, 0.9479], ["O", 0.6148, 0.1321, 0.6917], ["Mg", 0.7663, 0.0481, 0.7748], ["O", 0.6345, 0.0229, 0.8108], ["O", 0.969, 0.283, 0.6378], ["Ta", 0.0936, 0.4381, 0.7292], ["Mg", 0.0861, 0.397, 0.6418], ["N", 0.6689, 0.6318, 0.8872], ["O", 0.7707, 0.1666, 0.8793], ["Mg", 0.6301, 0.8482, 0.5365], ["Mg", 0.175, 0.7988, 0.87], ["O", 0.4087, 0.3441, 0.9732], ["O", 0.4379, 0.8741, 0.6335], ["N", 0.4157, 0.0559, 0.7968], ["Ta", 0.3208, 0.9067, 0.5186], ["N", 0.5648, 0.5727, 0.6443], ["Mg", 0.713, 0.2363, 0.7191], ["O", 0.1381, 0.6461, 0.4418], ["Mg", 0.9852, 0.2314, 0.6903], ["N", 0.9456, 0.412, 0.7436], ["Mg", 0.5094, 0.4413, 0.9432], ["Mg", 0.4588, 0.9875, 0.5886], ["Mg", 0.6755, 0.0291, 0.8681], ["Mg", 0.4388, 0.6956, 0.9012], ["Mg", 0.2019, 0.051, 0.8905], ["O", 0.1328, 0.0623, 0.7636], ["O", 0.9138, 0.2808, 0.9675], ["Mg", 0.1472, 0.3133, 0.5565], ["O", 0.6379, 0.4514, 0.8226], ["N", 0.6446, 0.1, 0.4639], ["Ta", 0.6843, 0.4556, 0.6416], ["O", 0.068, 0.1724, 0.5649], ["Mg", 0.9903, 0.1503, 0.9341], ["O", 0.1837, 0.3499, 0.7715], ["O", 0.5127, 0.0192, 0.8921], ["O", 0.4643, 0.5612, 0.5315], ["N", 0.1437, 0.4574, 0.8597], ["Mg", 0.2453, 0.0381, 0.8076], ["Mg", 0.223, 0.4838, 0.808], ["O", 0.314, 0.1727, 0.7007], ["O", 0.8694, 0.1728, 0.7258], ["Mg", 0.1873, 0.2856, 0.8742], ["O", 0.2989, 0.7784, 0.4825], ["O", 0.708, 0.211, 0.7792], ["Mg", 0.7413, 0.0843, 0.5845], ["N", 0.2804, 0.8273, 0.5628], ["N", 0.9505, 0.0786, 0.4899], ["O", 0.6466, 0.7989, 0.6808], ["Mg", 0.8668, 0.3436, 0.6008], ["Mg", 0.5231, 0.3943, 0.7025], ["Mg", 0.7661, 0.4958, 0.9077], ["Mg", 0.106, 0.2111, 0.7929], ["N", 0.884, 0.806, 0.9688], ["N", 0.4739, 0.9514, 0.5301], ["O", 0.6273, 0.7279, 0.5801], ["O", 0.3341, 0.6667, 0.6837], ["O", 0.3375, 0.1019, 0.6069], ["Mg", 0.0493, 0.6066, 0.8529], ["O", 0.943, 0.8717, 0.6781], ["O", 0.4708, 0.3115, 0.6493], ["Ta", 0.0809, 0.8855, 0.6481], ["Mg", 0.2538, 0.528, 0.9011], ["N", 0.1031, 0.6832, 0.9784], ["Mg", 0.7861, 0.4844, 0.4865], ["O", 0.5416, 0.5602, 0.7388], ["Mg", 0.9999, 0.403, 0.4618], ["O", 0.9655, 0.8071, 0.7758], ["O", 0.0512, 0.3541, 0.5132], ["N", 0.2758, 0.9465, 0.9439], ["N", 0.9447, 0.5666, 0.4826], ["O", 0.4269, 0.5268, 0.9037], ["N", 0.4917, 0.2747, 0.7576], ["Mg", 0.3422, 0.7142, 0.8157], ["O", 0.9609, 0.2478, 0.8153], ["O", 0.5792, 0.1769, 0.954], ["Mg", 0.3072, 0.3178, 0.6668], ["Mg", 0.1737, 0.6186, 0.6725], ["Mg", 0.0799, 0.6886, 0.78], ["Ta", 0.9697, 0.6847, 0.9424], ["N", 0.8501, 0.3196, 0.4762], ["O", 0.0649, 0.4559, 0.5884], ["Mg", 0.3219, 0.298, 0.7447], ["Mg", 0.4711, 0.1813, 0.9028], ["O", 0.7105, 0.4963, 0.5414], ["Ta", 0.6545, 0.7598, 0.8534], ["N", 0.1806, 0.5821, 0.7459], ["Mg", 0.5562, 0.4983, 0.8689], ["O", 0.8373, 0.4281, 0.8633], ["N", 0.8258, 0.5249, 0.6296], ["Mg", 0.9965, 0.9665, 0.7669], ["Mg", 0.3633, 0.8266, 0.6982], ["O", 0.2438, 0.4614, 0.6428], ["Mg", 0.7419, 0.188, 0.9363], ["Mg", 0.4473, 0.9395, 0.936], ["O", 0.526, 0.2686, 0.5391], ["Mg", 0.607, 0.6018, 0.507], ["O", 0.0384, 0.0794, 0.6745]]}, "structure_after_r2scan": {"lattice_angstrom": [[11.782, 0.0, 0.0], [0.0, 11.782, 0.0], [0.0, 0.0, 34.279]], "sites_fractional": [["Ga", 0.9548, 0.9985, 0.4369], ["In", 0.2886, 0.302, 0.4239], ["Ga", 0.9805, 0.6012, 0.4328], ["In", 0.2572, 0.7419, 0.4194], ["Ga", 0.5443, 0.0375, 0.4244], ["In", 0.735, 0.2243, 0.4355], ["Ga", 0.5108, 0.4513, 0.4347], ["In", 0.7281, 0.7592, 0.439], ["As", 0.1024, 0.3759, 0.3909], ["As", 0.3868, 0.1297, 0.3882], ["As", 0.11, 0.8884, 0.392], ["As", 0.4056, 0.6139, 0.3879], ["As", 0.6206, 0.3538, 0.385], ["As", 0.8815, 0.1273, 0.3863], ["As", 0.6035, 0.8697, 0.3875], ["As", 0.8585, 0.6568, 0.3827], ["Ga", 0.0018, 0.2483, 0.3449], ["In", 0.2485, 0.0008, 0.3457], ["Ga", 0.0035, 0.7605, 0.3447], ["In", 0.2492, 0.5022, 0.3469], ["Ga", 0.4996, 0.247, 0.342], ["In", 0.7484, 0.9953, 0.3457], ["Ga", 0.4945, 0.7463, 0.3427], ["In", 0.7476, 0.4953, 0.3454], ["As", 0.1151, 0.125, 0.3007], ["As", 0.385, 0.375, 0.3007], ["As", 0.1151, 0.625, 0.3007], ["As", 0.385, 0.875, 0.3007], ["As", 0.6151, 0.125, 0.3007], ["As", 0.885, 0.375, 0.3007], ["As", 0.6151, 0.625, 0.3007], ["As", 0.885, 0.875, 0.3007], ["Ga", 0.0, 0.0, 0.2578], ["In", 0.25, 0.25, 0.2578], ["Ga", 0.0, 0.5, 0.2578], ["In", 0.25, 0.75, 0.2578], ["Ga", 0.5, 0.0, 0.2578], ["In", 0.75, 0.25, 0.2578], ["Ga", 0.5, 0.5, 0.2578], ["In", 0.75, 0.75, 0.2578], ["As", 0.1151, 0.375, 0.2148], ["As", 0.385, 0.125, 0.2148], ["As", 0.1151, 0.875, 0.2148], ["As", 0.385, 0.625, 0.2148], ["As", 0.6151, 0.375, 0.2148], ["As", 0.885, 0.125, 0.2148], ["As", 0.6151, 0.875, 0.2148], ["As", 0.885, 0.625, 0.2148], ["Ga", 0.0, 0.25, 0.1719], ["In", 0.25, 0.0, 0.1719], ["Ga", 0.0, 0.75, 0.1719], ["In", 0.25, 0.5, 0.1719], ["Ga", 0.5, 0.25, 0.1719], ["In", 0.75, 0.0, 0.1719], ["Ga", 0.5, 0.75, 0.1719], ["In", 0.75, 0.5, 0.1719], ["As", 0.1151, 0.125, 0.1289], ["As", 0.385, 0.375, 0.1289], ["As", 0.1151, 0.625, 0.1289], ["As", 0.385, 0.875, 0.1289], ["As", 0.6151, 0.125, 0.1289], ["As", 0.885, 0.375, 0.1289], ["As", 0.6151, 0.625, 0.1289], ["As", 0.885, 0.875, 0.1289], ["Ga", 0.0001, 0.0002, 0.0898], ["In", 0.2545, 0.2491, 0.0856], ["Ga", 0.9989, 0.5006, 0.0896], ["In", 0.2535, 0.7493, 0.0836], ["Ga", 0.4997, 0.9993, 0.0849], ["In", 0.7467, 0.2516, 0.0838], ["Ga", 0.5023, 0.4933, 0.0809], ["In", 0.7425, 0.7558, 0.0866], ["As", 0.1151, 0.3858, 0.0466], ["As", 0.3781, 0.115, 0.0409], ["As", 0.1163, 0.8916, 0.0444], ["As", 0.375, 0.619, 0.0336], ["As", 0.6234, 0.3709, 0.033], ["As", 0.8862, 0.1121, 0.0465], ["As", 0.6159, 0.8764, 0.0376], ["As", 0.884, 0.6248, 0.0489], ["Ga", 0.0059, 0.2455, 0.0105], ["In", 0.2191, 0.0266, 0.9927], ["Ga", 0.9923, 0.7616, 0.011], ["In", 0.1873, 0.5362, 0.9954], ["Ga", 0.4879, 0.2309, 0.9953], ["In", 0.7931, 0.9616, 0.9991], ["Ga", 0.5249, 0.7235, 0.9969], ["In", 0.7709, 0.5166, 0.9959], ["Mg", 0.2405, 0.2822, 0.9548], ["O", 0.9945, 0.028, 0.8978], ["O", 0.6143, 0.3742, 0.9084], ["Ta", 0.3387, 0.5725, 0.7416], ["O", 0.5607, 0.0935, 0.5924], ["Mg", 0.8532, 0.4825, 0.6967], ["Mg", 0.7932, 0.782, 0.6955], ["O", 0.4563, 0.9369, 0.7173], ["N", 0.6927, 0.688, 0.8035], ["O", 0.1278, 0.2924, 0.6932], ["Mg", 0.562, 0.0866, 0.5223], ["O", 0.8086, 0.0578, 0.632], ["O", 0.2934, 0.3426, 0.5627], ["N", 0.9868, 0.7368, 0.8851], ["O", 0.2016, 0.0057, 0.5205], ["Mg", 0.6233, 0.6144, 0.699], ["O", 0.352, 0.6038, 0.5987], ["N", 0.2132, 0.8945, 0.6763], ["Mg", 0.2253, 0.4908, 0.5865], ["N", 0.7122, 0.7278, 0.4984], ["O", 0.7883, 0.6277, 0.7175], ["Mg", 0.7628, 0.527, 0.8223], ["O", 0.345, 0.4136, 0.7112], ["Mg", 0.381, 0.5213, 0.6496], ["Mg", 0.5361, 0.6347, 0.7827], ["N", 0.7365, 0.8564, 0.8786], ["Mg", 0.4671, 0.8916, 0.7725], ["O", 0.2323, 0.9207, 0.8529], ["Mg", 0.2188, 0.7857, 0.9492], ["Mg", 0.5581, 0.7474, 0.6305], ["O", 0.8757, 0.9907, 0.8123], ["O", 0.0245, 0.5009, 0.6777], ["O", 0.1557, 0.1444, 0.8396], ["Mg", 0.5873, 0.184, 0.6386], ["Mg", 0.4978, 0.4032, 0.7832], ["O", 0.1647, 0.4348, 0.9456], ["O", 0.0028, 0.2698, 0.8973], ["Mg", 0.4502, 0.1034, 0.7173], ["N", 0.8726, 0.5426, 0.9416], ["Mg", 0.0889, 0.7564, 0.5696], ["Mg", 0.1831, 0.0457, 0.5769], ["Mg", 0.6792, 0.3008, 0.8552], ["N", 0.3898, 0.7279, 0.7581], ["N", 0.8121, 0.2133, 0.5547], ["Mg", 0.4002, 0.9301, 0.8507], ["Mg", 0.8689, 0.93, 0.9151], ["Mg", 0.8851, 0.709, 0.5124], ["Mg", 0.909, 0.1133, 0.8532], ["Mg", 0.6645, 0.3158, 0.5493], ["Mg", 0.6097, 0.9349, 0.6946], ["N", 0.1058, 0.7055, 0.6295], ["Mg", 0.8598, 0.0072, 0.6837], ["O", 0.6385, 0.6288, 0.9772], ["Mg", 0.1618, 0.042, 0.7068], ["Mg", 0.9691, 0.0952, 0.616], ["O", 0.0286, 0.7988, 0.5162], ["Mg", 0.1315, 0.6865, 0.4928], ["Mg", 0.3255, 0.6476, 0.5401], ["Ta", 0.5189, 0.1418, 0.7984], ["Mg", 0.295, 0.755, 0.6196], ["Mg", 0.994, 0.3991, 0.9347], ["Mg", 0.9736, 0.578, 0.6176], ["O", 0.7018, 0.9783, 0.5375], ["N", 0.4664, 0.7647, 0.8446], ["Mg", 0.9604, 0.3594, 0.8506], ["O", 0.2774, 0.2013, 0.9068], ["O", 0.5032, 0.7888, 0.946], ["N", 0.6841, 0.3702, 0.6936], ["Mg", 0.4078, 0.3819, 0.5189], ["O", 0.167, 0.5926, 0.5391], ["Mg", 0.8461, 0.2553, 0.7694], ["Mg", 0.5102, 0.5725, 0.5827], ["O", 0.1169, 0.1728, 0.9774], ["N", 0.386, 0.3939, 0.4603], ["O", 0.6336, 0.5075, 0.4602], ["O", 0.1625, 0.6774, 0.8232], ["N", 0.0589, 0.9339, 0.5965], ["Mg", 0.6741, 0.7337, 0.9329], ["O", 0.8451, 0.8927, 0.4473], ["O", 0.2568, 0.6939, 0.9046], ["Mg", 0.4149, 0.2266, 0.5853], ["O", 0.5145, 0.2235, 0.8457], ["Mg", 0.3321, 0.0007, 0.6535], ["Mg", 0.8335, 0.68, 0.7692], ["Mg", 0.0171, 0.5092, 0.537], ["N", 0.3676, 0.5187, 0.7958], ["Mg", 0.76, 0.5984, 0.5774], ["O", 0.6723, 0.3057, 0.6079], ["O", 0.7576, 0.9271, 0.7246], ["Ta", 0.9249, 0.2109, 0.5158], ["O", 0.9199, 0.6344, 0.565], ["Mg", 0.0351, 0.9632, 0.5268], ["Mg", 0.7716, 0.9903, 0.4873], ["Mg", 0.8827, 0.8324, 0.8353], ["O", 0.9231, 0.5815, 0.8053], ["O", 0.8082, 0.059, 0.949], ["O", 0.5937, 0.1054, 0.6884], ["Mg", 0.749, 0.0209, 0.7735], ["O", 0.6092, 0.9909, 0.8043], ["O", 0.9601, 0.2583, 0.6374], ["Ta", 0.0812, 0.4148, 0.7275], ["Mg", 0.0753, 0.3745, 0.6416], ["N", 0.6406, 0.6209, 0.8868], ["O", 0.7398, 0.1493, 0.8752], ["Mg", 0.622, 0.8332, 0.5356], ["Mg", 0.157, 0.7819, 0.8678], ["O", 0.3905, 0.3346, 0.973], ["O", 0.431, 0.862, 0.6318], ["N", 0.3938, 0.0353, 0.7979], ["Ta", 0.3109, 0.8877, 0.5183], ["N", 0.5545, 0.5516, 0.6433], ["Mg", 0.6955, 0.2051, 0.7167], ["O", 0.1281, 0.6366, 0.439], ["Mg", 0.9724, 0.2081, 0.691], ["N", 0.9339, 0.3785, 0.7392], ["Mg", 0.4879, 0.428, 0.9416], ["Mg", 0.4491, 0.9715, 0.587], ["Mg", 0.6529, 0.0077, 0.8625], ["Mg", 0.4261, 0.6886, 0.9015], ["Mg", 0.1744, 0.0417, 0.8911], ["O", 0.1142, 0.0495, 0.7631], ["O", 0.9154, 0.295, 0.971], ["Mg", 0.1345, 0.2978, 0.5573], ["O", 0.6139, 0.4395, 0.8203], ["N", 0.6368, 0.0909, 0.4629], ["Ta", 0.6707, 0.4323, 0.6425], ["O", 0.054, 0.1548, 0.5628], ["Mg", 0.9623, 0.1553, 0.9361], ["O", 0.168, 0.3292, 0.7709], ["O", 0.4949, 0.0097, 0.8882], ["O", 0.4562, 0.5472, 0.5298], ["N", 0.1215, 0.446, 0.8584], ["Mg", 0.2244, 0.0261, 0.808], ["Mg", 0.205, 0.4648, 0.807], ["O", 0.3016, 0.1427, 0.6968], ["O", 0.853, 0.1438, 0.725], ["Mg", 0.1604, 0.2755, 0.8739], ["O", 0.2871, 0.7614, 0.4815], ["O", 0.6868, 0.1843, 0.7772], ["Mg", 0.7308, 0.0694, 0.5831], ["N", 0.2727, 0.8081, 0.5628], ["N", 0.9401, 0.0639, 0.489], ["O", 0.6347, 0.7745, 0.6785], ["Mg", 0.8521, 0.3182, 0.6022], ["Mg", 0.5079, 0.3703, 0.7037], ["Mg", 0.7439, 0.4869, 0.9057], ["Mg", 0.0829, 0.1976, 0.7928], ["N", 0.8745, 0.8112, 0.9655], ["N", 0.4636, 0.9354, 0.5279], ["O", 0.6173, 0.7056, 0.5781], ["O", 0.3246, 0.6469, 0.6838], ["O", 0.3236, 0.0847, 0.6036], ["Mg", 0.0287, 0.5927, 0.8494], ["O", 0.9282, 0.8441, 0.6737], ["O", 0.4551, 0.295, 0.6462], ["Ta", 0.0706, 0.8621, 0.647], ["Mg", 0.2355, 0.5206, 0.8991], ["N", 0.0903, 0.683, 0.9726], ["Mg", 0.7784, 0.4673, 0.4862], ["O", 0.5235, 0.5293, 0.7369], ["Mg", 0.9926, 0.3886, 0.4622], ["O", 0.9555, 0.7948, 0.7784], ["O", 0.0417, 0.3384, 0.5132], ["N", 0.269, 0.947, 0.9419], ["N", 0.9382, 0.551, 0.4819], ["O", 0.4076, 0.5175, 0.903], ["N", 0.4699, 0.2463, 0.7557], ["Mg", 0.3278, 0.6906, 0.8148], ["O", 0.9371, 0.2351, 0.8144], ["O", 0.537, 0.1488, 0.9515], ["Mg", 0.2958, 0.2977, 0.6655], ["Mg", 0.163, 0.5985, 0.6731], ["Mg", 0.0651, 0.6705, 0.7773], ["Ta", 0.9541, 0.688, 0.9372], ["N", 0.845, 0.305, 0.4752], ["O", 0.0564, 0.4353, 0.5884], ["Mg", 0.3, 0.27, 0.7421], ["Mg", 0.4404, 0.1689, 0.8973], ["O", 0.7016, 0.4806, 0.5404], ["Ta", 0.6342, 0.7461, 0.8516], ["N", 0.1651, 0.5615, 0.7438], ["Mg", 0.5336, 0.4879, 0.8672], ["O", 0.8109, 0.4161, 0.8608], ["N", 0.8137, 0.4998, 0.6299], ["Mg", 0.9783, 0.9545, 0.769], ["Mg", 0.3506, 0.8084, 0.7036], ["O", 0.2323, 0.4422, 0.6423], ["Mg", 0.6932, 0.1684, 0.9303], ["Mg", 0.445, 0.9507, 0.9386], ["O", 0.5135, 0.2569, 0.5366], ["Mg", 0.6025, 0.5919, 0.5074], ["O", 0.025, 0.0542, 0.6746]]}, "definitions": "The barrier for holes is the channel's valence edge less the insulator's, and that for electrons is the insulator's conduction edge less the channel's. By our own rule, the glass's valence edge passes over one filled level for every 20 anions, which in oxides usually puts it 0.2 to 0.7 eV under the highest, and with nitrogen can put it further. Its conduction edge passes over up to as many empty levels that are spread over fewer than ten atoms.", "run_times": ["r²SCAN and HSE06 on the channel's crystal in our DFT code (8 atoms): 279 s on 16 vCPUs (AMD EPYC).", "melt, quench and vibrations of the glass with PET-MAD, 6 runs (140 atoms): 1,659 to 4,506 s each on 4 vCPUs (AMD EPYC, Intel Xeon).", "r²SCAN relaxation of the glass in our DFT code, 6 runs (140 atoms): 149 to 463 s each on 16 vCPUs (AMD EPYC, Intel Xeon).", "levels of the glass in our DFT code, once with HSE06 and twice with dielectric-dependent PBE0, 6 runs (140 atoms): 396 to 1,969 s each on 16 vCPUs (AMD EPYC, Intel Xeon).", "melt and quench of the insulator on the channel with PET-MAD, 10 runs (280 atoms): 936 to 1,945 s each on 16 vCPUs (AMD EPYC, Intel Xeon).", "r²SCAN relaxation of the stack in our DFT code, 10 runs (280 atoms): 390 to 1,287 s each on 16 vCPUs (AMD EPYC, Intel Xeon)."]}